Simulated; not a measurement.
{"material": "amorphous Si₇₄C₁₃N₁₃ at 2.398 g/cm³", "nominal_atomic_percent": {"C": 13.0, "N": 13.0, "Si": 74.0}, "how_its_cells_were_made": "Learned potentials (NEPs) cooled 6 melts of about 100 atoms (starting temperature 3100 to 3900 K) at 7.3 to 30 K/ps, at the stated density. Of several coolings of each, the amorphous one of lowest energy was annealed by the learned potential PET-MAD. The amorphous ones were 2 from NEP89 and 4 from the NEP fitted to PBEsol. VASP, in r²SCAN+rVV10 without spin, then relaxed each glass's atoms at 0 K. Springs hindered gas molecules from forming while it was hot. The density is an input. So fast a quench leaves far more dangling bonds than a real film has, and the composition may really crystallise or unmix.", "cell": "Number 2 of 6. One cell's values scatter about the glass's.", "atoms_in_the_cell": {"C": 13, "N": 14, "Si": 76}, "structure": {"method": "A learned potential's quench, last relaxed in r²SCAN+rVV10 by our DFT code.", "cubic_cell_side_angstrom": 11.986, "positions_angstrom": {"C": [[10.73, 1.4, 2.25], [1.4, 5.28, 8.48], [8.81, 2.43, 4.64], [4.92, 5.97, 9.09], [10.59, 5.49, 2.21], [11.8, 11.01, 4.46], [4.67, 11.51, 9.56], [5.03, 7.25, 11.7], [0.17, 0.59, 11.35], [9.53, 10.53, 2.26], [9.09, 0.14, 11.59], [4.29, 9.71, 7.19], [4.06, 8.28, 4.29]], "N": [[2.54, 11.01, 0.11], [0.58, 11.22, 2.01], [4.87, 10.38, 0.31], [2.65, 7.7, 7.05], [7.98, 11.49, 4.68], [6.32, 8.73, 9.39], [6.61, 10.44, 2.5], [10.0, 0.28, 6.71], [3.44, 8.88, 9.67], [7.6, 6.44, 10.54], [3.51, 3.7, 9.73], [2.58, 8.41, 0.74], [7.89, 0.99, 2.17], [2.46, 6.44, 10.61]], "Si": [[4.03, 11.59, 11.34], [3.23, 5.4, 9.41], [3.3, 7.82, 11.17], [1.2, 7.97, 1.83], [7.28, 3.56, 4.91], [1.46, 11.25, 3.55], [0.27, 6.82, 5.06], [5.97, 7.09, 10.06], [0.48, 4.1, 11.75], [10.56, 1.23, 0.16], [7.07, 3.64, 7.28], [0.86, 11.12, 0.31], [6.33, 0.5, 9.43], [3.58, 2.78, 5.17], [0.29, 4.58, 2.06], [6.92, 10.18, 5.29], [9.05, 2.2, 2.73], [10.97, 7.3, 10.86], [10.92, 7.18, 1.28], [2.22, 1.5, 3.67], [3.68, 1.77, 0.15], [9.93, 8.74, 2.81], [0.1, 2.51, 5.72], [9.2, 4.44, 1.32], [3.56, 5.0, 5.93], [7.93, 8.5, 6.5], [7.01, 5.88, 4.17], [5.23, 5.44, 0.34], [4.71, 3.55, 11.01], [7.49, 0.7, 0.45], [4.18, 8.11, 6.19], [1.75, 6.21, 6.88], [6.77, 1.34, 7.28], [1.44, 2.0, 11.34], [3.73, 6.43, 3.95], [11.71, 11.59, 9.72], [3.42, 9.95, 3.72], [6.08, 8.95, 3.37], [11.98, 9.02, 3.99], [4.14, 1.6, 2.38], [10.44, 3.07, 8.95], [7.97, 11.4, 2.96], [9.19, 4.63, 7.71], [4.68, 10.88, 5.72], [1.29, 11.15, 7.97], [8.96, 6.87, 9.56], [6.56, 10.25, 0.75], [8.47, 11.55, 9.8], [6.19, 6.9, 6.19], [11.68, 0.05, 6.07], [9.28, 10.44, 0.37], [10.0, 0.71, 8.45], [8.76, 7.45, 4.4], [11.23, 9.67, 11.13], [5.25, 5.3, 2.67], [0.84, 5.9, 10.24], [6.34, 7.87, 1.0], [0.16, 2.47, 3.06], [5.4, 5.21, 7.52], [6.71, 2.32, 10.87], [3.36, 0.45, 8.4], [4.56, 1.11, 6.48], [10.05, 3.72, 5.47], [10.36, 5.72, 4.15], [10.28, 3.4, 11.38], [8.57, 0.78, 5.74], [8.02, 9.02, 8.9], [2.42, 2.4, 9.28], [7.51, 5.88, 0.27], [0.74, 3.49, 8.01], [11.02, 11.57, 2.76], [5.34, 3.13, 3.61], [3.41, 9.9, 1.17], [2.67, 9.13, 8.06], [1.59, 6.16, 3.22], [4.89, 9.69, 9.0]]}}, "density": {"method": "It's an input.", "g_per_cm3": 2.4}, "pressure": {"method": "The static pressure at that density, in r²SCAN+rVV10 by our DFT code.", "known_error": "It was within 1.5 GPa of VASP's in 19 films. It depends on the quench, and isn't a prediction of a deposited film's stress.", "gpa": -4.6}, "thermal_conductivity": {"method": "Calculated by the harmonic theory of Allen and Feldman, in r²SCAN+rVV10 without spin, by our plane-wave PAW DFT code. That relaxed the cell's atoms again at its volume, to 0.003 eV/Å, and found its force constants by perturbation theory, at 500 eV and the k-point (¼, ¼, ¼). They were interpolated to 4×4×4 wavevectors. The long-ranged forces of the Born charges are left out in this cell, where the filled and empty levels at that k-point, which may be a defect's, lie within 0.5 eV, and the levels there are smeared by 0.05 eV. A mode's diffusivity sums its couplings to the others by the heat flux, and we gave that sum's delta function a Gaussian's standard deviation of 1.2 meV, which is four spacings of the lower half of the modes. The modes have Bose–Einstein statistics, and the structure is frozen at every temperature. Anharmonicity, the long free paths of sound waves, any electrons' heat and a film's interfaces are left out.", "known_error": "It failed its check, and can read far too low. For 17 films of silicon nitride, silicon and carbon at room temperature, it gave a median 0.7 of the measured value, and 0.4 to 1.0 for eight in ten. It told them apart no better than one constant does. Hydrogenated silicon came out at a third of the measured value, and a bulk diamond-like carbon at under a tenth. Three carbon films read 0.8 to 1.5 at room temperature, and 0.4 to 0.9 at 100 K.", "cautions": ["Some of these results are doubtful; see the notes after them."], "at_300_k_w_per_m_k": 0.751, "along_x_y_and_z_at_300_k_w_per_m_k": [0.722, 0.783, 0.748], "by_temperature_w_per_m_k": {"100 K": 0.393, "150 K": 0.554, "200 K": 0.652, "250 K": 0.712, "300 K": 0.751, "400 K": 0.795, "500 K": 0.817, "600 K": 0.83}, "notes_on_the_results": {"cautions": ["In this cell, halving or doubling the Gaussian changes the value at 100 K by 12%."]}}, "run_times": ["r²SCAN+rVV10 relaxation, perturbation theory and Allen–Feldman sums in our DFT code (103 atoms): 685 s on 16 vCPUs (AMD EPYC)."]}